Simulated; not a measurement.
{"formula": "LaMnRuAs2", "space_group": "I-4m2", "property": "Bader charges", "method": {"name": "r²SCAN, with Bader's analysis of the density", "program": "our DFT code", "known_error": "In our tests on over 100 crystals, our DFT code's and VASP's mean charges of an element differed by 0.01 e in the median, and by about 0.3 e at most, in perchlorates, where our DFT code's match a calculation with all the electrons."}, "notes": ["A Bader charge is not an oxidation state: in a salt it's usually smaller, and in an alloy it also counts how the atoms share the space.", "Our own script averages the atoms' charges, and gives any maximum of the density on a bond between two like atoms of a non-metal or metalloid to those atoms.", "Electrons between the atoms, as in an electride, count as an atom's unless the density has a maximum there.", "The remaining notes are on the crystal's structure and ground state.", "r²SCAN can give a metal moments that are too large, or that the real one lacks, and can choose the wrong order."], "caution": "The crystal's structure or ground state is in some doubt; see the notes after the results.", "structure": {"cell": {"a": 3.991, "c": 12.181}, "sites": [["La", "2a", 0, 0, 0], ["Mn", "2c", 0, 0.5, 0.25], ["Ru", "2d", 0, 0.5, 0.75], ["As", "4e", 0, 0, 0.3707]], "relaxed_in": "r²SCAN", "starting_structure": "a calculated one from the Alexandria database"}, "values": {"mean_charges_e": {"La": 1.52, "Mn": 0.77, "Ru": -0.39, "As": -0.95}, "mean_basin_volumes_Å3": {"La": 22.4, "Mn": 11.8, "Ru": 19.0, "As": 21.9}}, "ground_state": {"method": "r²SCAN", "program": "our DFT code", "energy_above_hull_meV_per_atom": 102, "magnetic_order": "antiferromagnetic"}, "notes_on_the_results": {"notes": ["The remaining notes are on the crystal's structure and ground state.", "In its magnetic order, a distortion strains the crystal by up to 0.3% and shifts atoms by up to 0.01 Å, which is averaged out in the structure that is given."]}, "run_times": {"this_property": ["Our DFT code, r²SCAN single point with Bader charges (10 atoms, 480 k-points, spin-polarised): 52 s on 16 vCPUs (AMD EPYC)."]}}